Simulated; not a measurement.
{"material": "amorphous Al₀.₉Nb₀.₁O₁.₆ on 4H-SiC", "family": "amorphous insulators on GaN and silicon carbide", "design": {"channel": "4H-SiC", "host": "Al", "guest": "Nb", "share": 0.1, "nitrogen": 0}, "what": "one periodic stack of amorphous Al₀.₉Nb₀.₁O₁.₆ and 4H-SiC(0001), with two interfaces", "formula": "Al38Nb4C120H24O79Si120", "method": "Quenched from the melt with the learned potential PET-MAD, and partly relaxed in r²SCAN with the channel's inner planes held. The barriers use this stack's line-up, HSE06 edges for the channel, and dielectric-dependent PBE0 edges for the vibrating glass. The channel is two mirrored halves, whose backs are capped with hydrogen and face each other across a gap.", "check_against_measurements": {"summary": "Barriers for holes were compared with 18 photoemission values from three groups, mostly of simple oxides on GaN. A change of insulator within one group's values was 0.63 eV off, against 1.03 eV for predicting no change, but among the metal oxides alone it was hardly better than predicting no change. Barriers for electrons failed the same check (1.6 eV off, no better than no change), and oxynitrides, the interface's own dipole and the other properties are unchecked.", "properties": {"barrier for holes": {"bar": "missed, with an error in a change of 0.63 eV, where 0.5 was allowed and predicting no change gives 1.03", "least_change_taken_as_resolved": "0.65 eV"}}, "failed": {"barrier for electrons": "an error in a change of 1.63 eV, against a bar of 0.50 and 1.60 for predicting no change"}}, "known_limit": "Against 12 measured cases on GaN and SiC, ten of this method's conduction edges were within about 0.8 eV, as often high as low. MgO's was about 3 eV too low, and that of an oxide of Al and Ti 1.5 eV too high. So a change in the barrier for electrons between insulators was no better than predicting none.", "caveats": ["By our own rule, a cell is partly crystallised if its cations' strongest Bragg peak is over half a perfect crystal's. Glassy ones have 0.15 to 0.4 of it, and some lie between.", "The hybrid's gaps of these glasses can miss those of real films by about 2 eV either way. Silica's is 9.9 eV against a measured 8.9 (Afanas'ev and Stesmans, 2000), and MgO's barriers on GaN are 2.3 eV for holes and 0.1 for electrons, against a measured 1.2 and 2.8 (Supardan and colleagues, 2019)."], "against_photoemission": "This very pair wasn't compared. In the check's Al₂O₃ on 4H-SiC, the insulator's conduction edge over the channel's valence edge is 0.82 eV below one group's measured value, and the barrier for holes is 0.71 eV above one group's measured value. This design may miss by another amount.", "quench_ps": 13.8, "partly_crystallised": false, "strongest_bragg_peak_of_the_cations": 0.31, "barriers_ev": {"electrons": 1.235, "holes": 2.551}, "r2scan_gap_at_one_k_point_ev": 1.284, "largest_force_left_ev_angstrom": 0.092, "structure_from_learned_potential": {"lattice_angstrom": [[9.228, 5.328, 0.0], [-9.228, 5.328, 0.0], [0.0, 0.0, 44.726]], "sites_fractional": [["Si", 0.0028, 0.5034, 0.6132], ["Si", 0.1697, 0.8404, 0.6137], ["Si", 0.0021, 0.0061, 0.6132], ["Si", 0.1735, 0.3445, 0.6146], ["Si", 0.3344, 0.6722, 0.6121], ["Si", 0.3365, 0.1734, 0.6121], ["Si", 0.503, 0.5096, 0.6124], ["Si", 0.6712, 0.8402, 0.6129], ["Si", 0.5011, 0.0024, 0.6115], ["Si", 0.6678, 0.3363, 0.6118], ["Si", 0.8326, 0.6681, 0.6123], ["Si", 0.8316, 0.1718, 0.614], ["C", 0.1663, 0.6714, 0.5989], ["C", 0.3355, 0.0054, 0.5985], ["C", 0.1693, 0.1737, 0.5998], ["C", 0.3354, 0.5061, 0.5982], ["C", 0.503, 0.8369, 0.5984], ["C", 0.5026, 0.3397, 0.5987], ["C", 0.6691, 0.6734, 0.5983], ["C", 0.8362, 0.0073, 0.5992], ["C", 0.667, 0.1696, 0.5982], ["C", 0.8355, 0.5017, 0.5988], ["C", 0.0017, 0.8377, 0.5995], ["C", 0.0019, 0.3356, 0.6], ["Si", 0.1661, 0.6673, 0.5566], ["Si", 0.3335, 0.0007, 0.5563], ["Si", 0.1669, 0.1681, 0.5569], ["Si", 0.3334, 0.5009, 0.5564], ["Si", 0.5006, 0.8335, 0.5563], ["Si", 0.5004, 0.3343, 0.5564], ["Si", 0.6668, 0.668, 0.5564], ["Si", 0.8339, 0.0015, 0.5567], ["Si", 0.6668, 0.167, 0.5562], ["Si", 0.8339, 0.5002, 0.5565], ["Si", 0.0004, 0.834, 0.5569], ["Si", 0.0004, 0.3333, 0.5571], ["C", 0.1667, 0.5, 0.5425], ["C", 0.3333, 0.8333, 0.5425], ["C", 0.1667, 1.0, 0.5425], ["C", 0.3333, 0.3333, 0.5425], ["C", 0.5, 0.6667, 0.5425], ["C", 0.5, 0.1667, 0.5425], ["C", 0.6667, 0.5, 0.5425], ["C", 0.8333, 0.8333, 0.5425], ["C", 0.6667, 1.0, 0.5425], ["C", 0.8333, 0.3333, 0.5425], ["C", 0.0, 0.6667, 0.5425], ["C", 0.0, 0.1667, 0.5425], ["Si", 0.1667, 0.5, 0.5001], ["Si", 0.3333, 0.8333, 0.5001], ["Si", 0.1667, 1.0, 0.5001], ["Si", 0.3333, 0.3333, 0.5001], ["Si", 0.5, 0.6667, 0.5001], ["Si", 0.5, 0.1667, 0.5001], ["Si", 0.6667, 0.5, 0.5001], ["Si", 0.8333, 0.8333, 0.5001], ["Si", 0.6667, 1.0, 0.5001], ["Si", 0.8333, 0.3333, 0.5001], ["Si", 0.0, 0.6667, 0.5001], ["Si", 0.0, 0.1667, 0.5001], ["C", 0.1667, 0.6667, 0.486], ["C", 0.3333, 0.0, 0.486], ["C", 0.1667, 0.1667, 0.486], ["C", 0.3333, 0.5, 0.486], ["C", 0.5, 0.8333, 0.486], ["C", 0.5, 0.3333, 0.486], ["C", 0.6667, 0.6667, 0.486], ["C", 0.8333, 0.0, 0.486], ["C", 0.6667, 0.1667, 0.486], ["C", 0.8333, 0.5, 0.486], ["C", 0.0, 0.8333, 0.486], ["C", 0.0, 0.3333, 0.486], ["Si", 0.1667, 0.6667, 0.4438], ["Si", 0.3333, 0.0, 0.4438], ["Si", 0.1667, 0.1667, 0.4438], ["Si", 0.3333, 0.5, 0.4438], ["Si", 0.5, 0.8333, 0.4438], ["Si", 0.5, 0.3333, 0.4438], ["Si", 0.6667, 0.6667, 0.4438], ["Si", 0.8333, 0.0, 0.4438], ["Si", 0.6667, 0.1667, 0.4438], ["Si", 0.8333, 0.5, 0.4438], ["Si", 0.0, 0.8333, 0.4438], ["Si", 0.0, 0.3333, 0.4438], ["C", 1.0, 0.5, 0.4299], ["C", 0.1667, 0.8333, 0.4299], ["C", 0.0, 0.0, 0.4299], ["C", 0.1667, 0.3333, 0.4299], ["C", 0.3333, 0.6667, 0.4299], ["C", 0.3333, 0.1667, 0.4299], ["C", 0.5, 0.5, 0.4299], ["C", 0.6667, 0.8333, 0.4299], ["C", 0.5, 1.0, 0.4299], ["C", 0.6667, 0.3333, 0.4299], ["C", 0.8333, 0.6667, 0.4299], ["C", 0.8333, 0.1667, 0.4299], ["Si", 1.0, 0.5, 0.3875], ["Si", 0.1667, 0.8333, 0.3875], ["Si", 0.0, 0.0, 0.3875], ["Si", 0.1667, 0.3333, 0.3875], ["Si", 0.3333, 0.6667, 0.3875], ["Si", 0.3333, 0.1667, 0.3875], ["Si", 0.5, 0.5, 0.3875], ["Si", 0.6667, 0.8333, 0.3875], ["Si", 0.5, 1.0, 0.3875], ["Si", 0.6667, 0.3333, 0.3875], ["Si", 0.8333, 0.6667, 0.3875], ["Si", 0.8333, 0.1667, 0.3875], ["C", 0.1667, 0.6667, 0.3734], ["C", 0.3333, 0.0, 0.3734], ["C", 0.1667, 0.1667, 0.3734], ["C", 0.3333, 0.5, 0.3734], ["C", 0.5, 0.8333, 0.3734], ["C", 0.5, 0.3333, 0.3734], ["C", 0.6667, 0.6667, 0.3734], ["C", 0.8333, 0.0, 0.3734], ["C", 0.6667, 0.1667, 0.3734], ["C", 0.8333, 0.5, 0.3734], ["C", 0.0, 0.8333, 0.3734], ["C", 0.0, 0.3333, 0.3734], ["H", 0.1667, 0.6667, 0.3495], ["H", 0.3333, 0.0, 0.3495], ["H", 0.1667, 0.1667, 0.3495], ["H", 0.3333, 0.5, 0.3495], ["H", 0.5, 0.8333, 0.3495], ["H", 0.5, 0.3333, 0.3495], ["H", 0.6667, 0.6667, 0.3495], ["H", 0.8333, 0.0, 0.3495], ["H", 0.6667, 0.1667, 0.3495], ["H", 0.8333, 0.5, 0.3495], ["H", 0.0, 0.8333, 0.3495], ["H", 0.0, 0.3333, 0.3495], ["Si", 0.002, 0.5023, 0.0004], ["Si", 0.1691, 0.8359, 0.0008], ["Si", 0.0029, 0.0029, 0.0006], ["Si", 0.1612, 0.3291, 0.9986], ["Si", 0.3355, 0.673, 0.9983], ["Si", 0.3319, 0.1678, 0.9986], ["Si", 0.4984, 0.5052, 0.9969], ["Si", 0.6693, 0.8382, 0.9992], ["Si", 0.4999, 0.0026, 0.002], ["Si", 0.6704, 0.3364, 0.0007], ["Si", 0.8326, 0.6662, 0.9993], ["Si", 0.8325, 0.169, 0.0007], ["C", 0.169, 0.6699, 0.0138], ["C", 0.3337, 0.0027, 0.0147], ["C", 0.1684, 0.1687, 0.0145], ["C", 0.3301, 0.5014, 0.0117], ["C", 0.5016, 0.8359, 0.0141], ["C", 0.5005, 0.3366, 0.0117], ["C", 0.6663, 0.669, 0.0128], ["C", 0.8359, 0.0037, 0.0138], ["C", 0.6667, 0.1682, 0.0145], ["C", 0.8343, 0.5018, 0.0149], ["C", 0.0007, 0.834, 0.0135], ["C", 0.999, 0.3341, 0.0142], ["Si", 0.1673, 0.6673, 0.0562], ["Si", 0.333, 0.0005, 0.0566], ["Si", 0.1672, 0.1673, 0.0562], ["Si", 0.3327, 0.5003, 0.0551], ["Si", 0.5, 0.8332, 0.0562], ["Si", 0.4998, 0.3343, 0.0553], ["Si", 0.6662, 0.6667, 0.0555], ["Si", 0.834, 0.0007, 0.0562], ["Si", 0.6669, 0.167, 0.0568], ["Si", 0.8333, 0.5003, 0.0565], ["Si", 0.0001, 0.8332, 0.0561], ["Si", 1.0, 0.3333, 0.0563], ["C", 0.1667, 0.5, 0.0702], ["C", 0.3333, 0.8333, 0.0702], ["C", 0.1667, 1.0, 0.0702], ["C", 0.3333, 0.3333, 0.0702], ["C", 0.5, 0.6667, 0.0702], ["C", 0.5, 0.1667, 0.0702], ["C", 0.6667, 0.5, 0.0702], ["C", 0.8333, 0.8333, 0.0702], ["C", 0.6667, 1.0, 0.0702], ["C", 0.8333, 0.3333, 0.0702], ["C", 0.0, 0.6667, 0.0702], ["C", 0.0, 0.1667, 0.0702], ["Si", 0.1667, 0.5, 0.1126], ["Si", 0.3333, 0.8333, 0.1126], ["Si", 0.1667, 1.0, 0.1126], ["Si", 0.3333, 0.3333, 0.1126], ["Si", 0.5, 0.6667, 0.1126], ["Si", 0.5, 0.1667, 0.1126], ["Si", 0.6667, 0.5, 0.1126], ["Si", 0.8333, 0.8333, 0.1126], ["Si", 0.6667, 1.0, 0.1126], ["Si", 0.8333, 0.3333, 0.1126], ["Si", 0.0, 0.6667, 0.1126], ["Si", 0.0, 0.1667, 0.1126], ["C", 0.1667, 0.6667, 0.1267], ["C", 0.3333, 0.0, 0.1267], ["C", 0.1667, 0.1667, 0.1267], ["C", 0.3333, 0.5, 0.1267], ["C", 0.5, 0.8333, 0.1267], ["C", 0.5, 0.3333, 0.1267], ["C", 0.6667, 0.6667, 0.1267], ["C", 0.8333, 0.0, 0.1267], ["C", 0.6667, 0.1667, 0.1267], ["C", 0.8333, 0.5, 0.1267], ["C", 0.0, 0.8333, 0.1267], ["C", 0.0, 0.3333, 0.1267], ["Si", 0.1667, 0.6667, 0.1689], ["Si", 0.3333, 0.0, 0.1689], ["Si", 0.1667, 0.1667, 0.1689], ["Si", 0.3333, 0.5, 0.1689], ["Si", 0.5, 0.8333, 0.1689], ["Si", 0.5, 0.3333, 0.1689], ["Si", 0.6667, 0.6667, 0.1689], ["Si", 0.8333, 0.0, 0.1689], ["Si", 0.6667, 0.1667, 0.1689], ["Si", 0.8333, 0.5, 0.1689], ["Si", 0.0, 0.8333, 0.1689], ["Si", 0.0, 0.3333, 0.1689], ["C", 1.0, 0.5, 0.1828], ["C", 0.1667, 0.8333, 0.1828], ["C", 0.0, 0.0, 0.1828], ["C", 0.1667, 0.3333, 0.1828], ["C", 0.3333, 0.6667, 0.1828], ["C", 0.3333, 0.1667, 0.1828], ["C", 0.5, 0.5, 0.1828], ["C", 0.6667, 0.8333, 0.1828], ["C", 0.5, 1.0, 0.1828], ["C", 0.6667, 0.3333, 0.1828], ["C", 0.8333, 0.6667, 0.1828], ["C", 0.8333, 0.1667, 0.1828], ["Si", 1.0, 0.5, 0.2252], ["Si", 0.1667, 0.8333, 0.2252], ["Si", 0.0, 0.0, 0.2252], ["Si", 0.1667, 0.3333, 0.2252], ["Si", 0.3333, 0.6667, 0.2252], ["Si", 0.3333, 0.1667, 0.2252], ["Si", 0.5, 0.5, 0.2252], ["Si", 0.6667, 0.8333, 0.2252], ["Si", 0.5, 1.0, 0.2252], ["Si", 0.6667, 0.3333, 0.2252], ["Si", 0.8333, 0.6667, 0.2252], ["Si", 0.8333, 0.1667, 0.2252], ["C", 0.1667, 0.6667, 0.2393], ["C", 0.3333, 0.0, 0.2393], ["C", 0.1667, 0.1667, 0.2393], ["C", 0.3333, 0.5, 0.2393], ["C", 0.5, 0.8333, 0.2393], ["C", 0.5, 0.3333, 0.2393], ["C", 0.6667, 0.6667, 0.2393], ["C", 0.8333, 0.0, 0.2393], ["C", 0.6667, 0.1667, 0.2393], ["C", 0.8333, 0.5, 0.2393], ["C", 0.0, 0.8333, 0.2393], ["C", 0.0, 0.3333, 0.2393], ["H", 0.1667, 0.6667, 0.2632], ["H", 0.3333, 0.0, 0.2632], ["H", 0.1667, 0.1667, 0.2632], ["H", 0.3333, 0.5, 0.2632], ["H", 0.5, 0.8333, 0.2632], ["H", 0.5, 0.3333, 0.2632], ["H", 0.6667, 0.6667, 0.2632], ["H", 0.8333, 0.0, 0.2632], ["H", 0.6667, 0.1667, 0.2632], ["H", 0.8333, 0.5, 0.2632], ["H", 0.0, 0.8333, 0.2632], ["H", 0.0, 0.3333, 0.2632], ["Al", 0.9642, 0.3098, 0.7365], ["O", 0.5638, 0.7466, 0.7331], ["O", 0.1903, 0.8565, 0.9627], ["O", 0.894, 0.1271, 0.749], ["Al", 0.8427, 0.5094, 0.7349], ["O", 0.1825, 0.7776, 0.8527], ["O", 0.2861, 0.9222, 0.7497], ["O", 0.8199, 0.1653, 0.9627], ["O", 0.8751, 0.7654, 0.8893], ["O", 0.1291, 0.6616, 0.9093], ["Nb", 0.7756, 0.7926, 0.8178], ["Al", 0.8496, 0.8882, 0.6758], ["O", 0.362, 0.9095, 0.907], ["O", 0.6097, 0.0108, 0.7473], ["Al", 0.8527, 0.5087, 0.9476], ["O", 0.8795, 0.3924, 0.7529], ["Al", 0.1614, 0.5048, 0.6774], ["O", 0.1981, 0.3749, 0.6512], ["Al", 0.5067, 0.2202, 0.6747], ["O", 0.4992, 0.0115, 0.9643], ["O", 0.5262, 0.3864, 0.6901], ["O", 0.0985, 0.476, 0.8551], ["O", 0.3586, 0.3145, 0.8414], ["Al", 0.1889, 0.1713, 0.8354], ["O", 0.8115, 0.4745, 0.6959], ["Al", 0.1602, 0.9995, 0.9467], ["O", 0.6673, 0.3297, 0.649], ["O", 0.0318, 0.9379, 0.6987], ["O", 0.6854, 0.5179, 0.7483], ["O", 0.0139, 0.006, 0.9639], ["Al", 0.54, 0.3761, 0.7695], ["O", 0.5908, 0.3502, 0.8053], ["Al", 0.3852, 0.6931, 0.7168], ["O", 0.6336, 0.6736, 0.7897], ["Nb", 0.1304, 0.4937, 0.8987], ["Al", 0.7404, 0.9511, 0.7363], ["O", 0.2155, 0.6783, 0.6966], ["O", 0.4543, 0.1942, 0.7535], ["O", 0.841, 0.2696, 0.8288], ["Al", 0.2437, 0.2917, 0.736], ["O", 0.7758, 0.7121, 0.6986], ["O", 0.2844, 0.6565, 0.7519], ["O", 0.8649, 0.9697, 0.7985], ["Al", 0.6528, 0.1614, 0.9435], ["O", 0.9965, 0.6933, 0.7405], ["O", 0.0022, 0.4864, 0.6501], ["Al", 0.978, 0.1911, 0.9411], ["O", 0.5756, 0.4941, 0.9023], ["O", 0.7963, 0.9011, 0.8562], ["O", 0.3541, 0.0589, 0.694], ["Al", 0.849, 0.3517, 0.674], ["O", 0.9982, 0.5046, 0.9644], ["Al", 0.3673, 0.4033, 0.6762], ["O", 0.4901, 0.5137, 0.961], ["O", 0.8302, 0.8459, 0.7475], ["Al", 0.542, 0.4205, 0.8378], ["O", 0.8341, 0.649, 0.9632], ["Al", 0.1816, 0.8291, 0.8912], ["Al", 0.9338, 0.8027, 0.7235], ["Al", 0.6538, 0.0057, 0.6725], ["O", 0.2258, 0.0339, 0.8055], ["O", 0.8981, 0.0284, 0.9169], ["O", 0.6945, 0.3323, 0.9637], ["O", 0.9286, 0.762, 0.8175], ["Al", 0.1227, 0.8611, 0.8239], ["O", 0.3136, 0.1477, 0.9624], ["Al", 0.1811, 0.634, 0.8279], ["O", 0.8164, 0.6569, 0.6479], ["O", 0.7751, 0.9841, 0.6974], ["O", 0.1303, 0.9514, 0.9087], ["O", 0.8271, 0.4686, 0.9109], ["Al", 0.3462, 0.8534, 0.9455], ["O", 0.3241, 0.6808, 0.6483], ["Al", 0.661, 0.6759, 0.7508], ["O", 0.6343, 0.6139, 0.8461], ["Al", 0.3169, 0.8242, 0.6704], ["O", 0.6071, 0.739, 0.9084], ["O", 0.3268, 0.518, 0.699], ["O", 0.1916, 0.8598, 0.6501], ["Nb", 0.9635, 0.9667, 0.8809], ["O", 0.629, 0.1681, 0.696], ["Al", 0.0028, 0.2826, 0.8384], ["O", 0.468, 0.8823, 0.6986], ["Al", 0.7065, 0.9067, 0.927], ["O", 0.9935, 0.3608, 0.6978], ["Al", 0.6529, 0.3812, 0.8981], ["O", 0.5678, 0.2047, 0.9127], ["O", 0.9961, 0.3194, 0.9137], ["Al", 0.2761, 0.0652, 0.7687], ["O", 0.6544, 0.3731, 0.8591], ["Al", 0.1701, 0.733, 0.7588], ["O", 0.1467, 0.7316, 0.7984], ["O", 0.3101, 0.5208, 0.9082], ["Al", 0.6725, 0.2484, 0.8356], ["Al", 0.0025, 0.1161, 0.778], ["O", 0.2412, 0.2385, 0.6985], ["O", 0.5005, 0.9922, 0.6486], ["Al", 0.2822, 0.5103, 0.7734], ["Al", 0.192, 0.0654, 0.6798], ["O", 0.092, 0.2323, 0.809], ["O", 0.0509, 0.1788, 0.8631], ["O", 0.5531, 0.0842, 0.8531], ["O", 0.2673, 0.559, 0.8088], ["O", 0.6475, 0.0267, 0.916], ["Nb", 0.4856, 0.0486, 0.7275], ["O", 0.6747, 0.8527, 0.9635], ["O", 0.1404, 0.366, 0.7511], ["O", 0.394, 0.4199, 0.761], ["O", 0.155, 0.1223, 0.7564], ["O", 0.8053, 0.1743, 0.6513], ["Al", 0.479, 0.5595, 0.9246], ["Al", 0.7027, 0.542, 0.6777], ["O", 0.3412, 0.1823, 0.6494], ["O", 0.344, 0.7046, 0.962], ["O", 0.1119, 0.9867, 0.8526], ["O", 0.0041, 0.0071, 0.65], ["Al", 0.6867, 0.666, 0.8836], ["Al", 0.5299, 0.0495, 0.8906], ["O", 0.504, 0.5173, 0.6485], ["O", 0.1308, 0.3006, 0.9629], ["O", 0.6893, 0.8652, 0.6498]]}, "structure_after_r2scan": {"lattice_angstrom": [[9.228, 5.328, 0.0], [-9.228, 5.328, 0.0], [0.0, 0.0, 44.726]], "sites_fractional": [["Si", 0.0016, 0.4992, 0.6134], ["Si", 0.1675, 0.8356, 0.6135], ["Si", 0.001, 0.0023, 0.6132], ["Si", 0.1717, 0.3392, 0.6142], ["Si", 0.3325, 0.6688, 0.6124], ["Si", 0.3341, 0.1679, 0.6119], ["Si", 0.5013, 0.5033, 0.6129], ["Si", 0.6676, 0.835, 0.6121], ["Si", 0.4999, 0.999, 0.6117], ["Si", 0.6647, 0.3322, 0.612], ["Si", 0.8311, 0.6686, 0.6135], ["Si", 0.8296, 0.1671, 0.6139], ["C", 0.1645, 0.6674, 0.5989], ["C", 0.3339, 0.0011, 0.5985], ["C", 0.1677, 0.1696, 0.5997], ["C", 0.3349, 0.5031, 0.5987], ["C", 0.5006, 0.8336, 0.5984], ["C", 0.5001, 0.3349, 0.5986], ["C", 0.6668, 0.6684, 0.5985], ["C", 0.8346, 0.0033, 0.5992], ["C", 0.6658, 0.1669, 0.5983], ["C", 0.8338, 0.501, 0.6002], ["C", 0.9999, 0.8342, 0.5996], ["C", 0.0002, 0.3319, 0.5999], ["Si", 0.1657, 0.6666, 0.5567], ["Si", 0.3334, 0.0, 0.5563], ["Si", 0.1666, 0.1674, 0.5568], ["Si", 0.3337, 0.5006, 0.5566], ["Si", 0.5001, 0.833, 0.5563], ["Si", 0.4999, 0.3335, 0.5564], ["Si", 0.6664, 0.6669, 0.5565], ["Si", 0.8338, 0.0011, 0.5567], ["Si", 0.6665, 0.1665, 0.5562], ["Si", 0.8337, 0.5005, 0.557], ["Si", 0.9998, 0.833, 0.5569], ["Si", 0.0001, 0.3325, 0.557], ["C", 0.1667, 0.5, 0.5425], ["C", 0.3333, 0.8333, 0.5425], ["C", 0.1667, 1.0, 0.5425], ["C", 0.3333, 0.3333, 0.5425], ["C", 0.5, 0.6667, 0.5425], ["C", 0.5, 0.1667, 0.5425], ["C", 0.6667, 0.5, 0.5425], ["C", 0.8333, 0.8333, 0.5425], ["C", 0.6667, 1.0, 0.5425], ["C", 0.8333, 0.3333, 0.5425], ["C", 0.0, 0.6667, 0.5425], ["C", 0.0, 0.1667, 0.5425], ["Si", 0.1667, 0.5, 0.5001], ["Si", 0.3333, 0.8333, 0.5001], ["Si", 0.1667, 1.0, 0.5001], ["Si", 0.3333, 0.3333, 0.5001], ["Si", 0.5, 0.6667, 0.5001], ["Si", 0.5, 0.1667, 0.5001], ["Si", 0.6667, 0.5, 0.5001], ["Si", 0.8333, 0.8333, 0.5001], ["Si", 0.6667, 1.0, 0.5001], ["Si", 0.8333, 0.3333, 0.5001], ["Si", 0.0, 0.6667, 0.5001], ["Si", 0.0, 0.1667, 0.5001], ["C", 0.1667, 0.6667, 0.486], ["C", 0.3333, 0.0, 0.486], ["C", 0.1667, 0.1667, 0.486], ["C", 0.3333, 0.5, 0.486], ["C", 0.5, 0.8333, 0.486], ["C", 0.5, 0.3333, 0.486], ["C", 0.6667, 0.6667, 0.486], ["C", 0.8333, 0.0, 0.486], ["C", 0.6667, 0.1667, 0.486], ["C", 0.8333, 0.5, 0.486], ["C", 0.0, 0.8333, 0.486], ["C", 0.0, 0.3333, 0.486], ["Si", 0.1667, 0.6667, 0.4438], ["Si", 0.3333, 0.0, 0.4438], ["Si", 0.1667, 0.1667, 0.4438], ["Si", 0.3333, 0.5, 0.4438], ["Si", 0.5, 0.8333, 0.4438], ["Si", 0.5, 0.3333, 0.4438], ["Si", 0.6667, 0.6667, 0.4438], ["Si", 0.8333, 0.0, 0.4438], ["Si", 0.6667, 0.1667, 0.4438], ["Si", 0.8333, 0.5, 0.4438], ["Si", 0.0, 0.8333, 0.4438], ["Si", 0.0, 0.3333, 0.4438], ["C", 1.0, 0.5, 0.4299], ["C", 0.1667, 0.8333, 0.4299], ["C", 0.0, 0.0, 0.4299], ["C", 0.1667, 0.3333, 0.4299], ["C", 0.3333, 0.6667, 0.4299], ["C", 0.3333, 0.1667, 0.4299], ["C", 0.5, 0.5, 0.4299], ["C", 0.6667, 0.8333, 0.4299], ["C", 0.5, 1.0, 0.4299], ["C", 0.6667, 0.3333, 0.4299], ["C", 0.8333, 0.6667, 0.4299], ["C", 0.8333, 0.1667, 0.4299], ["Si", 1.0, 0.5, 0.3875], ["Si", 0.1667, 0.8333, 0.3875], ["Si", 0.0, 0.0, 0.3875], ["Si", 0.1667, 0.3333, 0.3875], ["Si", 0.3333, 0.6667, 0.3875], ["Si", 0.3333, 0.1667, 0.3875], ["Si", 0.5, 0.5, 0.3875], ["Si", 0.6667, 0.8333, 0.3875], ["Si", 0.5, 1.0, 0.3875], ["Si", 0.6667, 0.3333, 0.3875], ["Si", 0.8333, 0.6667, 0.3875], ["Si", 0.8333, 0.1667, 0.3875], ["C", 0.1667, 0.6667, 0.3734], ["C", 0.3333, 0.0, 0.3734], ["C", 0.1667, 0.1667, 0.3734], ["C", 0.3333, 0.5, 0.3734], ["C", 0.5, 0.8333, 0.3734], ["C", 0.5, 0.3333, 0.3734], ["C", 0.6667, 0.6667, 0.3734], ["C", 0.8333, 0.0, 0.3734], ["C", 0.6667, 0.1667, 0.3734], ["C", 0.8333, 0.5, 0.3734], ["C", 0.0, 0.8333, 0.3734], ["C", 0.0, 0.3333, 0.3734], ["H", 0.1667, 0.6667, 0.3495], ["H", 0.3333, 0.0, 0.3495], ["H", 0.1667, 0.1667, 0.3495], ["H", 0.3333, 0.5, 0.3495], ["H", 0.5, 0.8333, 0.3495], ["H", 0.5, 0.3333, 0.3495], ["H", 0.6667, 0.6667, 0.3495], ["H", 0.8333, 0.0, 0.3495], ["H", 0.6667, 0.1667, 0.3495], ["H", 0.8333, 0.5, 0.3495], ["H", 0.0, 0.8333, 0.3495], ["H", 0.0, 0.3333, 0.3495], ["Si", 0.0005, 0.4981, 0.0004], ["Si", 0.168, 0.8313, 0.0011], ["Si", 0.0017, 0.0008, 0.0007], ["Si", 0.1599, 0.3261, 0.9987], ["Si", 0.3342, 0.6686, 0.9986], ["Si", 0.3295, 0.1628, 0.9985], ["Si", 0.4969, 0.5, 0.9969], ["Si", 0.6677, 0.8331, 0.9993], ["Si", 0.4988, 0.9985, 0.0021], ["Si", 0.6685, 0.3312, 0.0006], ["Si", 0.8306, 0.6607, 0.9988], ["Si", 0.8314, 0.1649, 0.0007], ["C", 0.1674, 0.6657, 0.0139], ["C", 0.3327, 0.9989, 0.0147], ["C", 0.1674, 0.1657, 0.0146], ["C", 0.3295, 0.4978, 0.0117], ["C", 0.5009, 0.8324, 0.0141], ["C", 0.4989, 0.3322, 0.0115], ["C", 0.6652, 0.6647, 0.0127], ["C", 0.8345, 0.9998, 0.0138], ["C", 0.6654, 0.1642, 0.0146], ["C", 0.8327, 0.4977, 0.0148], ["C", 0.9991, 0.831, 0.0128], ["C", 0.9976, 0.3308, 0.0142], ["Si", 0.167, 0.6665, 0.0562], ["Si", 0.333, 0.9999, 0.0566], ["Si", 0.1671, 0.1668, 0.0562], ["Si", 0.3324, 0.4996, 0.0551], ["Si", 0.5, 0.8326, 0.0562], ["Si", 0.4995, 0.3334, 0.0552], ["Si", 0.666, 0.6658, 0.0554], ["Si", 0.8338, 0.0001, 0.0562], ["Si", 0.6667, 0.1663, 0.0567], ["Si", 0.8329, 0.4996, 0.0564], ["Si", 0.9997, 0.8327, 0.0559], ["Si", 0.9996, 0.3327, 0.0562], ["C", 0.1667, 0.5, 0.0702], ["C", 0.3333, 0.8333, 0.0702], ["C", 0.1667, 1.0, 0.0702], ["C", 0.3333, 0.3333, 0.0702], ["C", 0.5, 0.6667, 0.0702], ["C", 0.5, 0.1667, 0.0702], ["C", 0.6667, 0.5, 0.0702], ["C", 0.8333, 0.8333, 0.0702], ["C", 0.6667, 1.0, 0.0702], ["C", 0.8333, 0.3333, 0.0702], ["C", 0.0, 0.6667, 0.0702], ["C", 0.0, 0.1667, 0.0702], ["Si", 0.1667, 0.5, 0.1126], ["Si", 0.3333, 0.8333, 0.1126], ["Si", 0.1667, 1.0, 0.1126], ["Si", 0.3333, 0.3333, 0.1126], ["Si", 0.5, 0.6667, 0.1126], ["Si", 0.5, 0.1667, 0.1126], ["Si", 0.6667, 0.5, 0.1126], ["Si", 0.8333, 0.8333, 0.1126], ["Si", 0.6667, 1.0, 0.1126], ["Si", 0.8333, 0.3333, 0.1126], ["Si", 0.0, 0.6667, 0.1126], ["Si", 0.0, 0.1667, 0.1126], ["C", 0.1667, 0.6667, 0.1267], ["C", 0.3333, 0.0, 0.1267], ["C", 0.1667, 0.1667, 0.1267], ["C", 0.3333, 0.5, 0.1267], ["C", 0.5, 0.8333, 0.1267], ["C", 0.5, 0.3333, 0.1267], ["C", 0.6667, 0.6667, 0.1267], ["C", 0.8333, 0.0, 0.1267], ["C", 0.6667, 0.1667, 0.1267], ["C", 0.8333, 0.5, 0.1267], ["C", 0.0, 0.8333, 0.1267], ["C", 0.0, 0.3333, 0.1267], ["Si", 0.1667, 0.6667, 0.1689], ["Si", 0.3333, 0.0, 0.1689], ["Si", 0.1667, 0.1667, 0.1689], ["Si", 0.3333, 0.5, 0.1689], ["Si", 0.5, 0.8333, 0.1689], ["Si", 0.5, 0.3333, 0.1689], ["Si", 0.6667, 0.6667, 0.1689], ["Si", 0.8333, 0.0, 0.1689], ["Si", 0.6667, 0.1667, 0.1689], ["Si", 0.8333, 0.5, 0.1689], ["Si", 0.0, 0.8333, 0.1689], ["Si", 0.0, 0.3333, 0.1689], ["C", 1.0, 0.5, 0.1828], ["C", 0.1667, 0.8333, 0.1828], ["C", 0.0, 0.0, 0.1828], ["C", 0.1667, 0.3333, 0.1828], ["C", 0.3333, 0.6667, 0.1828], ["C", 0.3333, 0.1667, 0.1828], ["C", 0.5, 0.5, 0.1828], ["C", 0.6667, 0.8333, 0.1828], ["C", 0.5, 1.0, 0.1828], ["C", 0.6667, 0.3333, 0.1828], ["C", 0.8333, 0.6667, 0.1828], ["C", 0.8333, 0.1667, 0.1828], ["Si", 1.0, 0.5, 0.2252], ["Si", 0.1667, 0.8333, 0.2252], ["Si", 0.0, 0.0, 0.2252], ["Si", 0.1667, 0.3333, 0.2252], ["Si", 0.3333, 0.6667, 0.2252], ["Si", 0.3333, 0.1667, 0.2252], ["Si", 0.5, 0.5, 0.2252], ["Si", 0.6667, 0.8333, 0.2252], ["Si", 0.5, 1.0, 0.2252], ["Si", 0.6667, 0.3333, 0.2252], ["Si", 0.8333, 0.6667, 0.2252], ["Si", 0.8333, 0.1667, 0.2252], ["C", 0.1667, 0.6667, 0.2393], ["C", 0.3333, 0.0, 0.2393], ["C", 0.1667, 0.1667, 0.2393], ["C", 0.3333, 0.5, 0.2393], ["C", 0.5, 0.8333, 0.2393], ["C", 0.5, 0.3333, 0.2393], ["C", 0.6667, 0.6667, 0.2393], ["C", 0.8333, 0.0, 0.2393], ["C", 0.6667, 0.1667, 0.2393], ["C", 0.8333, 0.5, 0.2393], ["C", 0.0, 0.8333, 0.2393], ["C", 0.0, 0.3333, 0.2393], ["H", 0.1667, 0.6667, 0.2632], ["H", 0.3333, 0.0, 0.2632], ["H", 0.1667, 0.1667, 0.2632], ["H", 0.3333, 0.5, 0.2632], ["H", 0.5, 0.8333, 0.2632], ["H", 0.5, 0.3333, 0.2632], ["H", 0.6667, 0.6667, 0.2632], ["H", 0.8333, 0.0, 0.2632], ["H", 0.6667, 0.1667, 0.2632], ["H", 0.8333, 0.5, 0.2632], ["H", 0.0, 0.8333, 0.2632], ["H", 0.0, 0.3333, 0.2632], ["Al", 0.9592, 0.2826, 0.7355], ["O", 0.5598, 0.7265, 0.7324], ["O", 0.1878, 0.8483, 0.9629], ["O", 0.8856, 0.0994, 0.7484], ["Al", 0.8337, 0.4804, 0.7342], ["O", 0.1727, 0.7413, 0.8519], ["O", 0.2777, 0.8913, 0.7495], ["O", 0.8181, 0.1544, 0.9626], ["O", 0.8616, 0.7295, 0.8908], ["O", 0.1207, 0.634, 0.9081], ["Nb", 0.757, 0.7506, 0.8159], ["Al", 0.8407, 0.8538, 0.6736], ["O", 0.353, 0.891, 0.907], ["O", 0.6028, 0.9867, 0.7468], ["Al", 0.8495, 0.4976, 0.9474], ["O", 0.8711, 0.3621, 0.7514], ["Al", 0.1613, 0.492, 0.6772], ["O", 0.1957, 0.3631, 0.6509], ["Al", 0.4966, 0.1956, 0.6743], ["O", 0.4975, 0.0051, 0.9643], ["O", 0.5129, 0.359, 0.691], ["O", 0.0921, 0.4397, 0.8548], ["O", 0.3407, 0.267, 0.8418], ["Al", 0.171, 0.1245, 0.8344], ["O", 0.806, 0.4543, 0.6949], ["Al", 0.1559, 0.9879, 0.9467], ["O", 0.661, 0.3247, 0.6493], ["O", 0.0167, 0.8996, 0.6963], ["O", 0.676, 0.4827, 0.7481], ["O", 0.0127, 0.0087, 0.9631], ["Al", 0.5301, 0.3473, 0.7697], ["O", 0.5769, 0.3149, 0.8054], ["Al", 0.3818, 0.673, 0.7163], ["O", 0.6252, 0.6383, 0.7859], ["Nb", 0.123, 0.465, 0.8986], ["Al", 0.732, 0.9236, 0.7353], ["O", 0.2098, 0.6623, 0.6972], ["O", 0.4412, 0.1623, 0.7538], ["O", 0.8308, 0.2384, 0.829], ["Al", 0.2311, 0.2549, 0.736], ["O", 0.7534, 0.6714, 0.7027], ["O", 0.28, 0.6285, 0.7513], ["O", 0.8456, 0.935, 0.7994], ["Al", 0.6529, 0.1518, 0.9432], ["O", 0.9878, 0.6644, 0.7404], ["O", 0.0023, 0.4788, 0.6503], ["Al", 0.9761, 0.1638, 0.9427], ["O", 0.571, 0.4785, 0.9009], ["O", 0.7705, 0.8412, 0.8573], ["O", 0.3416, 0.0274, 0.6929], ["Al", 0.8525, 0.3401, 0.6734], ["O", 0.9963, 0.4986, 0.9644], ["Al", 0.3576, 0.378, 0.6761], ["O", 0.4883, 0.5034, 0.9609], ["O", 0.8285, 0.8251, 0.7473], ["Al", 0.5236, 0.3815, 0.838], ["O", 0.8314, 0.6392, 0.9628], ["Al", 0.1734, 0.8021, 0.8904], ["Al", 0.9273, 0.7755, 0.7235], ["Al", 0.6512, 0.9867, 0.6718], ["O", 0.2034, 0.9935, 0.805], ["O", 0.8869, 0.9997, 0.916], ["O", 0.6924, 0.3227, 0.9638], ["O", 0.9121, 0.7229, 0.8164], ["Al", 0.1055, 0.8185, 0.8233], ["O", 0.3071, 0.1375, 0.9624], ["Al", 0.171, 0.5972, 0.8274], ["O", 0.813, 0.6714, 0.6503], ["O", 0.7692, 0.9568, 0.6964], ["O", 0.1194, 0.9262, 0.9092], ["O", 0.8215, 0.4426, 0.9113], ["Al", 0.3453, 0.8466, 0.946], ["O", 0.3199, 0.6756, 0.6485], ["Al", 0.6591, 0.6474, 0.7462], ["O", 0.6114, 0.5754, 0.8439], ["Al", 0.3079, 0.8144, 0.6718], ["O", 0.5958, 0.72, 0.9079], ["O", 0.3237, 0.5014, 0.6977], ["O", 0.185, 0.8515, 0.6502], ["Nb", 0.9516, 0.9279, 0.8819], ["O", 0.6185, 0.1494, 0.697], ["Al", 0.9909, 0.245, 0.8378], ["O", 0.4639, 0.8619, 0.698], ["Al", 0.6957, 0.8868, 0.9265], ["O", 0.9924, 0.3436, 0.6972], ["Al", 0.6491, 0.3658, 0.8977], ["O", 0.5612, 0.1886, 0.9127], ["O", 0.995, 0.2884, 0.9135], ["Al", 0.2624, 0.0304, 0.7685], ["O", 0.6451, 0.3457, 0.8589], ["Al", 0.1622, 0.7011, 0.758], ["O", 0.1339, 0.6933, 0.7976], ["O", 0.3037, 0.4958, 0.908], ["Al", 0.6629, 0.221, 0.8353], ["Al", 0.9842, 0.0748, 0.7777], ["O", 0.2278, 0.2097, 0.6979], ["O", 0.5014, 0.9911, 0.6489], ["Al", 0.2764, 0.4801, 0.7723], ["Al", 0.177, 0.0356, 0.6777], ["O", 0.0782, 0.1929, 0.8081], ["O", 0.0296, 0.1308, 0.8616], ["O", 0.5434, 0.0581, 0.8532], ["O", 0.2597, 0.5256, 0.8079], ["O", 0.6411, 0.0108, 0.9162], ["Nb", 0.4795, 0.0258, 0.7274], ["O", 0.6733, 0.843, 0.9635], ["O", 0.1343, 0.338, 0.7499], ["O", 0.3817, 0.384, 0.7606], ["O", 0.14, 0.0853, 0.7558], ["O", 0.8023, 0.1655, 0.6514], ["Al", 0.4761, 0.541, 0.9241], ["Al", 0.6869, 0.5139, 0.6772], ["O", 0.3359, 0.1694, 0.6493], ["O", 0.3412, 0.6979, 0.9624], ["O", 0.0977, 0.9415, 0.8531], ["O", 0.0029, 0.997, 0.65], ["Al", 0.6746, 0.6544, 0.8802], ["Al", 0.5225, 0.0322, 0.8909], ["O", 0.5056, 0.4997, 0.6495], ["O", 0.1271, 0.2945, 0.9633], ["O", 0.6814, 0.8518, 0.6489]]}, "definitions": "The barrier for holes is the channel's valence edge less the insulator's, and that for electrons is the insulator's conduction edge less the channel's. By our own rule, the glass's valence edge passes over one filled level for every 20 anions, which in oxides usually puts it 0.2 to 0.7 eV under the highest, and with nitrogen can put it further. Its conduction edge passes over up to as many empty levels that are spread over fewer than ten atoms.", "run_times": ["r²SCAN and HSE06 on the channel's crystal (8 atoms): 8 s on 16 vCPUs (Intel Xeon).", "melt, quench and vibrations of the glass with PET-MAD, 6 runs (120 atoms): 2,654 to 5,078 s each on 4 vCPUs (AMD EPYC).", "r²SCAN relaxation of the glass in the DFT code, 6 runs (120 atoms): 116 to 517 s each on 16 vCPUs (AMD EPYC, Intel Xeon).", "levels of the glass in the DFT code, once with HSE06 and twice with dielectric-dependent PBE0, 6 runs (120 atoms): 138 to 268 s each on 16 vCPUs (AMD EPYC).", "melt and quench of the insulator on the channel with PET-MAD, 10 runs (289 atoms): 871 to 1,598 s each on 16 vCPUs (AMD EPYC, Intel Xeon).", "r²SCAN relaxation of the stack in the DFT code, 10 runs (385 atoms): 199 to 617 s each on 16 vCPUs (AMD EPYC, Intel Xeon)."]}